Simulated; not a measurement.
{"material": "I4₁/amd Sn(100) on Fm-3m Al(111)", "family": "joints between two conductors", "design": {"substrate": "Al", "film": "Sn", "fit": 1}, "method": "One abrupt interface between two stoichiometric slabs in vacuum, at 0 K, with the film strained to the substrate. Indices are on the axes of each space group's standard setting. Each crystal was relaxed beforehand in r²SCAN+rVV10 in VASP. The learned potential PET-MAD ranked its faces and endings, and with D3 chose the arrangement, and but for magnetic metals and some other magnets set the film's thinning and inner displacements and each slab's far face, which DFT holds as they are. r²SCAN+rVV10 in our DFT code (PAW, 480 eV, dipole correction) relaxed up to 6 Å on each side of the interface, and the same atoms of each slab alone, for up to three pairs of endings. The values are those of the pair with the highest work of separation less the cost of its two cuts, which is the potential's less what the bare slabs gain in DFT.", "check_against_measurements": {"summary": "The works were compared with published values for 30 pairs. The 6 pairs of solid elements, whose values rest on estimated surface energies, were 0.27 J/m² off (root mean square), but the 24 of a metal on a carbide, nitride or boride, mostly measured as liquid drops and then raised by 28% (the median by which the solid metals' calculated surface energies exceed their liquids' measured surface tensions), were 1.3 J/m² too high on average, and their differences hardly beat predicting none (1.15 against 1.26 J/m²). The work functions of 41 faces, nearly all of elements, were 0.31 eV off, and 0.11 eV too low on average. Works between other compounds, and the distance, are unchecked. About a fifth of the library was added after this comparison: most of its magnets, ordered alloys and semimetals, every crystal of over 24 atoms, and those with Pr, Nd or a noble gas.", "properties": {"work of separation": {"bar": "missed, with an error in a change of 1.18 J/m², against a bar of 0.45 and 1.44 for predicting no change", "least_change_taken_as_resolved": "1.45 J/m²"}, "contact potential": {"bar": "missed, with an error in a change of 0.41 eV, against a bar of 0.30 and 0.82 for predicting no change", "least_change_taken_as_resolved": "0.45 eV"}}}, "warnings": ["Nothing tests whether the two crystals would react, or whether this interface could be grown. Other faces, endings or oxygen contents can give very different values."], "caution": "Some of these results are doubtful; see the notes after them.", "substrate": {"formula": "Al", "space_group": "Fm-3m", "lattice_lengths_A": [3.978, 3.978, 3.978], "face": "(111)", "cells_in_the_ending": 1, "outer_planes_before_relaxing": "Al, Al at 2.3 Å", "bare_work_function_eV": 4.11}, "film": {"formula": "Sn", "space_group": "I4_1/amd", "lattice_lengths_A": [5.836, 5.836, 3.185], "face": "(100)", "cells_in_the_ending": 1, "outer_planes_before_relaxing": "Sn₂, Sn₂ at 2.9 Å", "note": "The lattice lengths are the unstrained crystal's, and the bare levels the strained film's.", "bare_work_function_eV": 4.2}, "fit": "3 cells of Sn(100) on 8 of Al(111), with [010] along [10-1], in 54.8 Å² and 72 atoms; the film is strained by +2.0% and −3.6% in the plane and +1.5% along its normal", "values": {"work_of_separation_J_per_m2": 1.24, "shortest_distance_across_A": 2.85, "contact_potential_eV": 0.09}, "standard_errors": {}, "definitions": {"work_of_separation_J_per_m2": "The energy to part the interface into two relaxed slabs, with the film still strained.", "shortest_distance_across_A": "The shortest distance between an atom of the substrate and one of the film.", "contact_potential_eV": "The film's work function less the substrate's, on the bare faces that join."}, "search": ["the learned potential PET-MAD, with D3's dispersion, relaxed 32 placings, and has a work of separation of 1.50 J/m² for this one", "Sn ends, before relaxing and in one cell of its face, in Sn₂, Sn₂ at 2.9 Å"], "other_endings": [], "bonding": "shortest distance across 2.85 Å (Sn–Al, the film's atom first); contacts within 1.17 times their covalent radii and 0.7 Å of both atoms' shortest: Sn–Al 10.9 per nm² at 2.85–2.97 Å", "structure": {"cell_A": [[5.625, 0.0, 0.0], [0.0, 9.743, 0.0], [0.0, 0.0, 38.4]], "symbols": "Al Al Al Al Al Al Al Al Al Al Al Al Al Al Al Al Al Al Al Al Al Al Al Al Al Al Al Al Al Al Al Al Al Al Al Al Al Al Al Al Al Al Al Al Al Al Al Al Sn Sn Sn Sn Sn Sn Sn Sn Sn Sn Sn Sn Sn Sn Sn Sn Sn Sn Sn Sn Sn Sn Sn Sn", "substrate_atoms": 48, "positions_from_the_learned_potential_A": [[1.4, 0.8, 7.63], [0.0, 1.62, 9.94], [0.0, 0.0, 12.24], [1.41, 0.81, 14.54], [0.0, 1.61, 16.83], [5.62, 0.01, 19.11], [4.22, 0.8, 7.63], [2.81, 1.62, 9.94], [2.81, 0.0, 12.24], [4.22, 0.81, 14.54], [2.81, 1.65, 16.83], [2.81, 0.02, 19.13], [2.81, 3.24, 7.63], [1.41, 4.06, 9.94], [1.41, 2.44, 12.24], [2.81, 3.25, 14.54], [1.39, 4.06, 16.83], [1.39, 2.44, 19.17], [1.4, 5.67, 7.63], [0.0, 6.49, 9.94], [0.0, 4.87, 12.24], [1.41, 5.68, 14.54], [0.0, 6.52, 16.82], [5.61, 4.9, 19.11], [5.62, 3.24, 7.63], [4.22, 4.06, 9.94], [4.22, 2.44, 12.24], [5.63, 3.25, 14.54], [4.22, 4.07, 16.83], [4.21, 2.44, 19.12], [4.22, 5.67, 7.63], [2.81, 6.49, 9.94], [2.81, 4.87, 12.24], [4.22, 5.68, 14.54], [2.82, 6.49, 16.82], [2.79, 4.89, 19.11], [2.81, 8.11, 7.63], [1.41, 8.93, 9.94], [1.41, 7.31, 12.24], [2.81, 8.12, 14.54], [1.41, 8.94, 16.83], [1.41, 7.31, 19.12], [5.62, 8.11, 7.63], [4.22, 8.93, 9.94], [4.22, 7.31, 12.24], [5.63, 8.12, 14.54], [4.2, 8.93, 16.83], [4.22, 7.31, 19.15], [3.06, 2.33, 30.77], [0.24, 0.48, 30.77], [0.24, 0.76, 27.8], [3.05, 2.04, 27.8], [3.05, 2.38, 24.84], [0.24, 0.42, 24.85], [0.23, 0.69, 21.84], [3.05, 2.13, 21.78], [3.06, 5.58, 30.77], [0.24, 3.72, 30.77], [0.24, 4.01, 27.8], [3.05, 5.29, 27.8], [3.05, 5.64, 24.85], [0.24, 3.67, 24.84], [0.24, 3.93, 21.79], [3.05, 5.33, 21.87], [3.06, 8.83, 30.77], [0.24, 6.97, 30.77], [0.24, 7.26, 27.8], [3.05, 8.54, 27.8], [3.06, 8.88, 24.84], [0.24, 6.92, 24.84], [0.21, 7.19, 21.77], [3.02, 8.58, 21.76]], "relaxed_positions_A": [[1.4, 0.8, 7.63], [0.0, 1.62, 9.94], [0.0, 0.0, 12.24], [1.41, 0.81, 14.54], [0.0, 1.64, 16.84], [5.63, 0.03, 19.16], [4.22, 0.8, 7.63], [2.81, 1.62, 9.94], [2.81, 0.0, 12.24], [4.22, 0.81, 14.54], [2.81, 1.66, 16.86], [2.81, 0.02, 19.19], [2.81, 3.24, 7.63], [1.41, 4.06, 9.94], [1.41, 2.44, 12.24], [2.81, 3.25, 14.54], [1.4, 4.07, 16.85], [1.41, 2.45, 19.21], [1.4, 5.67, 7.63], [0.0, 6.49, 9.94], [0.0, 4.87, 12.24], [1.41, 5.68, 14.54], [0.0, 6.53, 16.85], [5.63, 4.89, 19.18], [5.62, 3.24, 7.63], [4.22, 4.06, 9.94], [4.22, 2.44, 12.24], [5.63, 3.25, 14.54], [4.22, 4.08, 16.85], [4.2, 2.45, 19.18], [4.22, 5.67, 7.63], [2.81, 6.49, 9.94], [2.81, 4.87, 12.24], [4.22, 5.68, 14.54], [2.82, 6.51, 16.84], [2.82, 4.91, 19.16], [2.81, 8.11, 7.63], [1.41, 8.93, 9.94], [1.41, 7.31, 12.24], [2.81, 8.12, 14.54], [1.41, 8.95, 16.85], [1.39, 7.32, 19.18], [5.62, 8.11, 7.63], [4.22, 8.93, 9.94], [4.22, 7.31, 12.24], [5.63, 8.12, 14.54], [4.21, 8.95, 16.85], [4.22, 7.32, 19.2], [3.06, 2.33, 30.85], [0.24, 0.47, 30.85], [0.24, 0.76, 27.88], [3.05, 2.04, 27.88], [3.06, 2.28, 24.89], [0.24, 0.51, 24.9], [0.25, 0.59, 21.95], [3.06, 2.17, 21.9], [3.06, 5.57, 30.85], [0.24, 3.72, 30.85], [0.24, 4.01, 27.88], [3.05, 5.28, 27.88], [3.05, 5.53, 24.91], [0.24, 3.76, 24.89], [0.25, 3.82, 21.89], [3.06, 5.43, 21.95], [3.06, 8.82, 30.85], [0.24, 6.97, 30.85], [0.24, 7.25, 27.88], [3.05, 8.53, 27.88], [3.06, 8.77, 24.89], [0.25, 7.01, 24.89], [0.24, 7.09, 21.9], [3.06, 8.66, 21.89]], "largest_force_eV_per_A": 0.023}, "notes_on_the_results": {"warnings": ["In the joined cell, through much of the slab of Sn, some distances between neighbours have changed by about 0.4 Å beyond any strain, so it may no longer have the structure that is named."]}, "run_times": ["structure search with the learned potential PET-MAD and D3 (72 atoms): 76 s on 16 vCPUs (AMD EPYC).", "r²SCAN+rVV10 relaxation of a slab in our DFT code, 3 runs (24 to 72 atoms): 15 to 140 s each on 16 vCPUs (AMD EPYC, Intel Xeon).", "r²SCAN+rVV10 single point of a slab in our DFT code, 3 runs (24 to 72 atoms): 12 to 63 s each on 16 vCPUs (AMD EPYC)."]}